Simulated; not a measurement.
{"formula": "Cu2GeTe2Se", "space_group": "Cmc2_1", "property": "Bader charges", "method": {"name": "r²SCAN+rVV10, with Bader's analysis of the density", "program": "our DFT code", "known_error": "In our tests on over 100 crystals, our DFT code's and VASP's mean charges of an element differed by 0.01 e in the median, and by about 0.3 e at most, in perchlorates, where our DFT code's match a calculation with all the electrons."}, "notes": ["A Bader charge is not an oxidation state: in a salt it's usually smaller, and in an alloy it also counts how the atoms share the space.", "Our own script averages the atoms' charges, and gives any maximum of the density on a bond between two like atoms of a non-metal or metalloid to those atoms.", "Electrons between the atoms, as in an electride, count as an atom's unless the density has a maximum there.", "The values leave out spin–orbit coupling.", "The remaining notes are on the crystal's structure and ground state.", "r²SCAN+rVV10 puts Cu's and Ag's filled d levels too high, so such a compound's gap is typically 0.6 to 1.1 eV too narrow, and can close."], "structure": {"cell": {"a": 12.38, "b": 7.05, "c": 6.774}, "sites": [["Cu", "8b", 0.1579, 0.1754, 0], ["Ge", "4a", 0, 0.3412, 0.4982], ["Te", "8b", 0.1693, 0.1661, 0.6251], ["Se", "4a", 0, 0.3291, 0.1227]], "relaxed_in": "r²SCAN+rVV10", "starting_structure": "a calculated one from the Alexandria database"}, "values": {"mean_charges_e": {"Cu": 0.26, "Ge": 0.62, "Te": -0.28, "Se": -0.56}, "mean_basin_volumes_Å3": {"Cu": 16.2, "Ge": 19.5, "Te": 34.0, "Se": 27.8}}, "ground_state": {"method": "r²SCAN+rVV10", "program": "our DFT code", "energy_above_hull_meV_per_atom": 48, "magnetic_order": "none"}, "run_times": {"this_property": ["Our DFT code, r²SCAN+rVV10 single point with Bader charges (12 atoms, 300 k-points): 34 s on 16 vCPUs (AMD EPYC)."]}}